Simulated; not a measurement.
{"material": "amorphous Zr₄₈Ta₄₂Hf₁₀ oxide", "nominal_atomic_percent": {"Hf": 3.12, "O": 68.85, "Ta": 13.08, "Zr": 14.95}, "how_its_cells_were_made": "The learned potential PET-MAD-S 1.6 cooled 6 melts of about 100 atoms (starting temperature 4100 to 4500 K) at 90 to 99 K/ps, with its pressure corrected to DFT's, to 45% of their starting temperature, and then to 300 K in a few ps. VASP, in r²SCAN+rVV10 without spin, then relaxed each glass's atoms and volume at 0 K. Springs kept the hot anions from pairing. So fast a quench leaves more disorder than a real glass has, and the composition may really crystallise or unmix.", "cells": 6, "density": {"method": "The volume that VASP's r²SCAN+rVV10 gave after the learned potential's quench.", "known_error": "It was 4% from the measured density (root mean square) in 45 oxide glasses and dense films.", "g_per_cm3": 7.15}, "thermal_conductivity": {"method": "Calculated by the harmonic theory of Allen and Feldman, in r²SCAN+rVV10 without spin, by our plane-wave PAW DFT code. That relaxed each cell's atoms again at its volume, to 0.003 eV/Å, and found its force constants by perturbation theory, at 500 eV and Γ. They were interpolated to 4×4×4 wavevectors, with the long-ranged forces of the Born charges. A mode's diffusivity sums its couplings to the others by the heat flux, and we gave that sum's delta function a Gaussian's standard deviation of 1.1 to 1.2 meV, which is four spacings of the lower half of the modes. The modes have Bose–Einstein statistics, and the structure is frozen at every temperature. Anharmonicity, the long free paths of sound waves, any electrons' heat and a film's interfaces are left out.", "known_error": "It usually reads low, and it failed its check on films. For about 55 bulk oxide glasses at room temperature, it gave a median 0.8 of the measured value, and 0.65 to 1.1 for eight in ten. About a quarter of those were measured as diffusivities, which we multiplied by our own heat capacities. For 19 oxide and nitride films the median was 0.8 too, but that range was 0.5 to 1.6, and it predicted the changes between one laboratory's films no better than assuming none. In–Zn and In–Ga–Zn oxides read 0.45 to 0.75, and no oxide of Hf or Zr could be checked. Other temperatures are nearly unchecked, and the cold values can be much lower still, as Si₃N₄'s was at 100 K.", "numerical_tests": "In tests on three to fourteen oxide cells each, other k-points, a higher cutoff or HSE06 moved the value at 300 K by under 2%. Twice the atoms moved Al₂O₃'s by 2%, and SiO₂'s by −1 ± 8%. VASP's force constants, with our own sum, agreed within 3% in two cells.", "cautions": ["Some of these results are doubtful; see the notes after them."], "at_300_k_w_per_m_k": 0.883, "its_standard_error_over_the_cells": 0.02, "by_cell_at_300_k_w_per_m_k": {"1": 0.923, "2": 0.832, "3": 0.906, "4": 0.829, "5": 0.867, "6": 0.944}, "thermal_diffusivity_at_300_k_mm2_per_s": 0.357, "by_temperature_w_per_m_k": {"100 K": 0.421, "150 K": 0.594, "200 K": 0.722, "250 K": 0.816, "300 K": 0.883, "400 K": 0.969, "500 K": 1.02, "600 K": 1.05}, "notes_on_the_results": {"cautions": ["In cell 6, some interpolated modes away from Γ are imaginary, and are left out.", "In cell 6, halving or doubling the Gaussian changes the value at 100 K by 16%."]}}, "minimum_thermal_conductivity": {"method": "Cahill and Pohl's formula, for comparison, with the speeds of sound from Voigt's averages of VASP's r²SCAN+rVV10 elastic constants. For those a learned potential proposed how the ions follow a strain.", "known_error": "For about 75 oxides and nitrides, the value at 300 K was a median 1.0 times the measured one, and 0.7 to 1.6 for eight in ten. Such cells' Young's moduli average about a fifth under the measured ones, so the speeds are probably a tenth low.", "longitudinal_and_transverse_speeds_km_per_s": [4.95, 2.58], "at_300_k_w_per_m_k": 0.94, "at_high_temperature_w_per_m_k": 1.0}, "thermodynamics": {"method": "Our harmonic sums over the same r²SCAN+rVV10 modes of our DFT code, at constant volume.", "known_error": "They weren't checked against measurements. They leave out anharmonicity, expansion, the glass transition and the configurational entropy.", "heat_capacity_j_per_g_k": {"100 K": 0.14, "150 K": 0.213, "200 K": 0.271, "250 K": 0.314, "300 K": 0.346, "400 K": 0.387, "500 K": 0.41, "600 K": 0.425}, "vibrational_entropy_at_300_k_j_per_k_and_mole_of_atoms": 19.4, "zero_point_energy_mev_per_atom": 70.1}, "vibrations": {"method": "Our sums over the same harmonic r²SCAN+rVV10 modes and Allen–Feldman diffusivities of our DFT code, with the cells pooled. A participation ratio is 1 where all atoms share a mode's energy equally.", "known_error": "They weren't checked against measurements. In four cells of various glasses, VASP's wavenumbers agreed within about 5 cm⁻¹ (root mean square). So small a cell describes the lowest band poorly, and overstates a localised mode's participation ratio.", "columns": ["per cent of the modes", "their mean diffusivity in mm²/s", "per cent of the conductivity at 300 K", "their mean participation ratio at Γ", "per cent of the infrared intensity at Γ, by the Born charges of every cell"], "by_wavenumber_per_cm": {"0 to 50": [1.6, 0.899, 5.4, 0.2, 0.1], "50 to 100": [7.0, 0.494, 12.9, 0.23, 0.9], "100 to 150": [8.8, 0.423, 13.5, 0.29, 1.8], "150 to 200": [8.6, 0.385, 11.7, 0.36, 3.3], "200 to 250": [9.0, 0.332, 10.2, 0.4, 6.2], "250 to 300": [8.1, 0.311, 8.2, 0.4, 10.8], "300 to 350": [7.6, 0.318, 7.4, 0.41, 12.6], "350 to 400": [7.1, 0.309, 6.3, 0.38, 11.9], "400 to 450": [6.9, 0.303, 5.6, 0.36, 9.5], "450 to 500": [6.7, 0.289, 4.8, 0.34, 9.5], "500 to 550": [5.7, 0.275, 3.5, 0.29, 8.0], "550 to 600": [4.9, 0.286, 2.9, 0.26, 5.8], "600 to 650": [4.5, 0.302, 2.5, 0.27, 7.3], "650 to 700": [3.4, 0.321, 1.8, 0.26, 3.8], "700 to 750": [2.6, 0.326, 1.3, 0.26, 2.9], "750 to 800": [2.7, 0.302, 1.1, 0.23, 1.9], "800 to 850": [2.0, 0.22, 0.5, 0.16, 1.1], "850 to 900": [1.7, 0.135, 0.2, 0.1, 1.4], "900 to 950": [0.8, 0.074, 0.1, 0.05, 0.8], "950 to 1000": [0.3, 0.053, 0.0, 0.03, 0.3]}}, "dielectric_response": {"method": "Perturbation theory in r²SCAN+rVV10 by our DFT code, on a shifted 2×2×2 mesh, with the ions' part from the harmonic modes at Γ. One soft mode can dominate that part in a cell, so these are medians over every cell.", "known_error": "These weren't themselves checked against measurements. In 356 oxide cells both constants were a median 2% above those of a method in VASP, whose static constant erred by about 25% against measured oxides. That one was 1.6 to 1.8 times too high for five of nine films with much La or Zr, and only 0.4 to 0.6 of the four highest measured constants, those of Nb₂O₅, SrTa₂O₆, LaLuO₃ and a bismuth borate.", "electronic_dielectric_constant": 4.68, "static_dielectric_constant": 24.6, "mean_born_charges_e": {"Hf": 5.27, "O": -2.54, "Ta": 6.07, "Zr": 5.35}}, "run_times": ["r²SCAN+rVV10 relaxation, perturbation theory with a field and Allen–Feldman sums in our DFT code, 6 runs (96 to 103 atoms): 464 to 866 s each on 16 vCPUs (AMD EPYC)."]}